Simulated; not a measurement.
{"formula": "SrRhZnSi2", "space_group": "I-4m2", "property": "relaxed structure and formation energy", "method": {"name": "r²SCAN", "program": "dft", "known_error": "On alloys and other crystals with few anions or none in our tests, it missed measured formation enthalpies by 0.05 eV per atom and volumes by 1.5% on average. Its competing phases and elements may have used any of our builds. Put on one zero, their energies agreed within 0.13 meV per atom in nine of ten, but about one magnetic run in fifty ended in another state."}, "notes": ["A learned potential took the relaxation's first steps, and DFT finished it. No distortion of lower symmetry was looked for, except any that an order of spins or orbitals brings, so the crystal may be unstable against one.", "The hull is built from a list of measured and predicted phases of these elements, in the same method. Most of those were relaxed by a learned potential and then loosely by DFT, which in a few left the potential's cell as it was.", "In our tests the cohesive energies of 22 transition metals missed by 0.4 eV per atom on average, and a compound carries its elements' errors in proportion.", "The states at the Fermi level are averaged over about 0.1 eV.", "The formation energy is relative to fcc Sr (ferromagnetic in r²SCAN, unlike the real metal; the moments lower that metal by about 8 meV per Sr atom), fcc Rh, hcp Zn and diamond Si.", "Our list of phases has no other structure of this formula, so none was compared."], "structure": {"cell": {"a": 4.193, "c": 10.265}, "sites": [["Sr", "2a", 0, 0, 0], ["Rh", "2c", 0, 0.5, 0.25], ["Zn", "2d", 0, 0.5, 0.75], ["Si", "4e", 0, 0, 0.3768]], "relaxed_in": "r²SCAN", "before_relaxation": {"source": "a calculated one from the Open Quantum Materials Database", "space_group": "I-4m2", "cell": {"a": 4.219, "c": 10.286}, "sites": [["Sr", "2a", 0, 0, 0], ["Rh", "2c", 0, 0.5, 0.25], ["Zn", "2d", 0, 0.5, 0.75], ["Si", "4e", 0, 0, 0.3786]]}}, "values": {"formation_energy_eV_per_atom": -0.575, "energy_above_hull_meV_per_atom": 97, "cohesive_energy_eV_per_atom": 4.18, "band_gap_eV": 0.0, "states_at_fermi_level_per_eV_per_atom": 0.52, "unenhanced_sommerfeld_coefficient_mJ_per_K2_per_mol_of_atoms": 1.22, "density_g_per_cm3": 5.74, "volume_Å3_per_atom": 18.05, "magnetic_order": "none", "dimensions_of_bonding": 3, "is_polar": false, "nearest_neighbours_Å": {"Rh–Si": 2.47, "Zn–Si": 2.47, "Sr–Si": 3.22}, "neighbours": {"Sr": "8 Si at 3.22 Å, 4 Rh at 3.31 Å and 4 Zn at 3.31 Å", "Rh": "4 Si at 2.47 Å, 4 Zn at 2.96 Å and 4 Sr at 3.31 Å", "Zn": "4 Si at 2.47 Å, 4 Rh at 2.96 Å and 4 Sr at 3.31 Å", "Si": "2 Rh at 2.47 Å, 2 Zn at 2.47 Å, 1 Si at 2.53 Å and 4 Sr at 3.22 Å"}, "lowest_mixture_of_other_formulas": [{"formula": "SrRh2Si2", "space_group": "I4/mmm", "share_of_atoms": 0.5, "formation_energy_eV_per_atom": -0.983, "structure_is_by_analogy": true}, {"formula": "SrZn2Si2", "space_group": "I4/mmm", "share_of_atoms": 0.5, "formation_energy_eV_per_atom": -0.361, "structure_is_by_analogy": true}], "energy_above_that_mixture_meV_per_atom": 97}, "notes_on_the_results": {"notes": ["No lower state came from starting with parallel or opposed spins. The first, coarse run had moments, which died in the relaxation."]}, "run_times": {"relaxation_and_ground_state": ["The learned potential PET-MAD, first guess at the structure, which DFT may not use (5 atoms): 15 s on 4 vCPUs (AMD EPYC).", "r²SCAN single point, 10 runs: from 4 s (5 atoms, 392 k-points, light settings) to 18 s (10 atoms, 196 k-points, spin-polarised, light settings) on 4 vCPUs, summing to 82 s.", "r²SCAN single point (10 atoms, 288 k-points, spin-polarised, light settings): 21 s on 16 vCPUs (Intel Xeon).", "r²SCAN relaxation, 3 runs (5 atoms): from 12 s to 35 s (both of those: 400 k-points, spin-polarised, 6 steps) on 4 vCPUs, summing to 79 s.", "r²SCAN single point with band energies (5 atoms, 512 k-points, bands at 210 k-points): 10 s on 4 vCPUs (AMD EPYC).", "Together these used 18 vCPU-minutes."]}}